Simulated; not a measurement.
{"formula": "La4AsP2S", "space_group": "Imma", "property": "orbital make-up of the electronic states", "method": {"name": "r²SCAN+rVV10, with Löwdin's projections of the states", "program": "our DFT code", "known_error": "In our tests on 61 crystals, our DFT code and VASP agreed within 0.05 eV on a centre and 1 point on a share nine times in ten, but another choice of orbitals often changes a share by 10 to 60% of itself, and typically moves a centre by 0.1 eV, or by 0.3 for an early metal's d and 0.7 for a metal's p."}, "notes": ["Our DFT code projects the states on free atoms' orbitals, made orthogonal by Löwdin's method, and our own script averages over energy, so counts and shares are approximate.", "A shell's centre is the mean energy of the middle 80% of its filled states, over all its element's atoms, and its marks are the means around their 10% and 90% points. Its count includes its share of the bonds, so a formally empty shell has one too.", "Energies are from the Fermi level, and states are counted down to −12 eV, or −17 for La 5d, As 4s, As 4p, P 3p and S 3p. A shell may have gaps between its marks, so its centre is a mean and needn't be a level. Weight in a distant band can pull a mark far out, and the centre too.", "Densities of states are of both spins, and are converged to about 5%, except beside narrow peaks and in dips. Those at the Fermi level are averaged over about 0.1 eV, so beside a steep edge they take in its tail.", "The rest of the states lies in shells that aren't named, such as most elements' outer s, or in no orbital, as between the atoms. Most metals' empty p shells aren't projected on, so their neighbours' counts and shares take in part of that weight.", "The d shell of La is wide enough to take in part of the neighbours' states, so its weight in the filled states and at the Fermi level can be too high.", "The f shell of La is empty in the free atom, so its count is mixed in from other states, and its weight in the filled states and at the Fermi level depends much on the projection."], "values": {"filled_shells": {"La 5d": {"electrons_per_atom": 1.9, "centre_eV": null, "lower_mark_eV": null, "upper_mark_eV": -1.0}, "La 4f": {"electrons_per_atom": 0.2, "centre_eV": -2.2, "lower_mark_eV": -5.2, "upper_mark_eV": -0.8}, "As 4s": {"electrons_per_atom": 1.5, "centre_eV": -10.28, "lower_mark_eV": -10.5, "upper_mark_eV": -9.6}, "As 4p": {"electrons_per_atom": 3.8, "centre_eV": -2.28, "lower_mark_eV": -3.2, "upper_mark_eV": -1.5}, "P 3p": {"electrons_per_atom": 3.8, "centre_eV": -2.4, "lower_mark_eV": -3.2, "upper_mark_eV": -1.8}, "S 3p": {"electrons_per_atom": 4.6, "centre_eV": -4.15, "lower_mark_eV": -4.5, "upper_mark_eV": -3.0}}, "states_at_the_fermi_level_per_eV_per_atom": 0.25, "mean_states_per_eV_per_atom_in_ranges_from_the_fermi_level": {"−1.5 to 0 eV": 0.14, "−0.3 to 0 eV": 0.22, "0 to 0.3 eV": 0.33, "0 to 1.5 eV": 0.56}, "shares_at_the_fermi_level_percent": {"La 5d": 75, "La 4f": 10, "P 3p": 6, "As 4p": 4, "S 3p": 2, "the rest": 4}, "states_at_the_fermi_level_per_eV_per_atom_of_its_element": {"La 5d": 0.37, "La 4f": 0.051, "As 4s": 0.001, "As 4p": 0.076, "P 3p": 0.058, "S 3p": 0.036}}, "structure": {"cell": {"a": 8.538, "b": 8.543, "c": 12.064}, "sites": [["La", "8h", 0, 0.0038, 0.7515], ["La", "8i", 0.2458, 0.25, 0.998], ["As", "4c", 0.25, 0.25, 0.25], ["P", "4a", 0, 0, 0], ["P", "4d", 0.25, 0.25, 0.75], ["S", "4b", 0, 0, 0.5]], "relaxed_in": "r²SCAN+rVV10", "starting_structure": "a calculated one from the Alexandria database"}, "ground_state": {"method": "r²SCAN+rVV10", "program": "our DFT code", "energy_above_hull_meV_per_atom": 5, "magnetic_order": "none"}, "notes_on_the_results": {"notes": ["Part of La 5d lies far down, among the s bands, which pull its lower mark down to −8.5 eV, and can pull its centre too, which comes out at −3.06 eV, so neither is given as a value.", "Within 1.5 eV of the Fermi level the density of states, per eV and atom and averaged over about 0.1 eV, is highest (0.99) at the upper end of that range. Within 1.5 eV of the Fermi level it is lowest (0.017) at −0.95 eV."]}, "run_times": {"this_property": ["Our DFT code, r²SCAN+rVV10 single point with density of states (16 atoms, 6×6×6 k-mesh, 11×11×11 k-mesh for the density of states): 97 s on 16 vCPUs (AMD EPYC)."]}}